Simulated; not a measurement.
{"material": "Ba₀.₅Pb₀.₅ZrO₃/SrZrO₃ on PbHfO₃(001)", "family": "junctions of perovskite oxides", "design": {"substrate": "PbHfO3", "face": "001", "first": "Ba0.5Pb0.5ZrO3", "second": "SrZrO3"}, "junction": "Ba₀.₅Pb₀.₅ZrO₃/SrZrO₃ on PbHfO₃(001)", "structure": "perovskite", "substrate": "PbHfO₃", "face": "(001)", "method": {"program": "dft", "version": "0.2.0 for most permittivities and relaxations of superlattices", "settings": "PAW at 520 eV. Each layer is relaxed in r²SCAN as a strained bulk crystal. Its band edges are those of a dielectric-dependent hybrid, which is PBE0 with its share of exact exchange set once to the inverse of the layer's electronic permittivity in r²SCAN. r²SCAN adds the shifts from a finer k-mesh and from spin–orbit coupling. The potentials at the atoms of an r²SCAN superlattice line up the two layers, whose middles are held while the interfaces relax, and the barriers are the mean of its two interfaces'."}, "check_against_measurements": {"summary": "The barrier for holes was compared with five measured junctions (Schafranek et al., 2011; Treske et al., 2015; Baniecki et al., 2017; Kim et al., 2019; Hoffmann et al., 2026), which are too few for a verdict. Two of the five are photoemission values that their authors think 0.3 and 0.4 eV too small, and two more junctions were left out since laboratories disagree. Its mean error was 0.58 eV in a value, more than the measured values' mean size of 0.34 eV, and 0.43 eV in a change between two junctions, which beats predicting no change (0.73 eV) only through one of the five. Two barriers calculated as 1.1 eV were measured as 0.16 and 0.30 eV, and one calculated as −0.54 eV as 0.15 eV. HSE06, which hadn't been chosen beforehand, did better on the same five, with 0.37 eV in a value and 0.16 eV in a change. The barrier for electrons did worse than predicting no change, with a mean error of 1.2 eV on six junctions, whose values were derived from valence offsets and gaps, or from tunnelling fits that their authors call underestimates (Kim et al., 2017 and 2019; Cho et al., 2021). Alloys and the gaps are unchecked.", "properties": {"barrier for holes": {"bar": "missed, with too few cases, an error in a change of 0.43 eV, against a bar of 0.35 and 0.73 for predicting no change, and an error in a value of 0.58 eV, against a bar of 0.17", "least_change_taken_as_resolved": "0.75 eV"}}, "failed": {"barrier for electrons": "an error in a change of 0.83 eV, against a bar of 0.13 and 0.27 for predicting no change"}}, "warnings": "An alloy is one small ordered cell, the interfaces are undoped, and the atoms don't vibrate. Whether a layer could be grown, or would relax its strain, separate or take another structure, is untested. Each bulk layer keeps a centre of inversion, so a ferroelectric is calculated unpolarised. The superlattice's free planes can polarise. In five junctions with a titanate, barring their moves in the plane changed the r²SCAN line-up by up to 0.05 eV. Relaxed in the DFT code's r²SCAN, eleven alloys' lattice constants lay from 0.1% below to 0.8% above the interpolated ones, so an alloy's strains can be out by that much. Two B cations in equal amounts are in rock-salt order, whose gap may be far from a random alloy's. The layers share an AO plane at one interface and a BO₂ plane at the other, and the barriers are the mean of the two. Those planes leave no charge even where the cations' valences differ, so any electron gas is left out.", "definitions": "The barrier for electrons is the second layer's conduction edge less the first's, and that for holes is the first's valence edge less the second's. Of the four methods, the last is the result, and the only one that the check against measurements speaks of. The substrate only sets the lattice in the plane. Strain is positive under tension, against a lattice that in an alloy is interpolated linearly between calculated ones.", "barriers_from_the_first_layer_into_the_second_eV": {"r²SCAN": {"electrons": 0.359, "holes": 0.57}, "HSE06": {"electrons": 0.379, "holes": 0.832}, "dielectric-dependent hybrid": {"electrons": 0.521, "holes": 1.04}, "that hybrid with spin–orbit coupling": {"electrons": 0.645, "holes": 1.043}}, "calculated_alignment": "straddling (type I)", "layers": [{"material": "Ba₀.₅Pb₀.₅ZrO₃", "is_an_ordered_model_of_an_alloy": true, "strains_along_the_cell_vectors_in_the_plane_percent": [-1.39, -1.39], "principal_strains_in_the_plane_percent": [-1.39, -1.39], "strain_along_the_growth_percent": 1.54, "mean_bonds_A": {"Zr–O": 2.099}, "mean_B_O_B_angles_degrees": {"in the plane": 162.5, "across the plane": 164.5}, "electronic_permittivity_r2scan": 5.15, "share_of_exact_exchange": 0.194, "orbitals_of_the_edges_r2scan": {"valence": {"O 2p": 0.779, "Pb 6s": 0.214}, "conduction": {"O 2p": 0.017, "Zr 4d": 0.94, "Pb 6p": 0.038}}, "gap_eV": {"r²SCAN": 3.353, "HSE06": 4.09, "dielectric-dependent hybrid": 4.371, "that hybrid with spin–orbit coupling": 4.237}, "structure_before_relaxing_A": {"symbols": ["O", "O", "O", "O", "O", "O", "O", "O", "O", "O", "O", "O", "Zr", "Zr", "Zr", "Zr", "Ba", "Pb", "Ba", "Pb"], "cell": [[5.814, 0.0, 0.0], [0.0, 5.814, 0.0], [0.0, 0.0, 8.40937]], "positions": [[1.30815, 1.59885, -0.210214], [4.21515, 1.30815, 0.210214], [1.59885, 4.50585, -0.210214], [4.50585, 4.21515, 0.210214], [0.290728, 0.0, 2.102342], [2.616272, 2.907, 2.102342], [1.30815, 1.59885, 4.414899], [4.21515, 1.30815, 3.994471], [1.59885, 4.50585, 4.414899], [4.50585, 4.21515, 3.994471], [-0.290728, 0.0, 6.307027], [3.197728, 2.907, 6.307027], [0.0, 0.0, 0.0], [2.907, 2.907, 0.0], [0.0, 0.0, 4.204685], [2.907, 2.907, 4.204685], [2.907, 0.0, 2.102342], [0.0, 2.907, 2.102342], [2.907, 0.0, 6.307027], [0.0, 2.907, 6.307027]]}, "structure_after_relaxing_A": {"symbols": ["O", "O", "O", "O", "O", "O", "O", "O", "O", "O", "O", "O", "Zr", "Zr", "Zr", "Zr", "Ba", "Pb", "Ba", "Pb"], "cell": [[5.814, 0.0, 0.0], [0.0, 5.814, 0.0], [0.0, 0.0, 8.467454]], "positions": [[1.267272, 1.639747, 8.229001], [4.163736, 1.256726, 0.000217], [1.650264, 4.557274, 8.467237], [4.546728, 4.174253, 0.238453], [0.136676, 0.254341, 2.116863], [2.652338, 2.770613, 2.116863], [1.267272, 1.639747, 4.47218], [4.163736, 1.256726, 4.23351], [1.650264, 4.557274, 4.233944], [4.546728, 4.174253, 3.995274], [5.677324, -0.254341, 6.35059], [3.161662, 3.043387, 6.35059], [-0.0, 0.0, -0.0], [2.907, 2.907, -0.0], [-0.0, 0.0, 4.233727], [2.907, 2.907, 4.233727], [2.961697, -0.054758, 2.116863], [0.136347, 2.770457, 2.116863], [2.852303, 0.054758, 6.35059], [-0.136347, 3.043543, 6.35059]]}}, {"material": "SrZrO₃", "is_an_ordered_model_of_an_alloy": false, "strains_along_the_cell_vectors_in_the_plane_percent": [0.03, 0.03], "principal_strains_in_the_plane_percent": [0.03, 0.03], "strain_along_the_growth_percent": -0.13, "mean_bonds_A": {"Zr–O": 2.1}, "mean_B_O_B_angles_degrees": {"in the plane": 156.2, "across the plane": 155.5}, "electronic_permittivity_r2scan": 4.25, "share_of_exact_exchange": 0.236, "orbitals_of_the_edges_r2scan": {"valence": {"O 2p": 0.979, "Sr 5s": 0.009}, "conduction": {"O 2p": 0.024, "Zr 4d": 0.976}}, "gap_eV": {"r²SCAN": 4.283, "HSE06": 5.302, "dielectric-dependent hybrid": 5.931, "that hybrid with spin–orbit coupling": 5.925}, "structure_before_relaxing_A": {"symbols": ["O", "O", "O", "O", "O", "O", "O", "O", "O", "O", "O", "O", "Zr", "Zr", "Zr", "Zr", "Sr", "Sr", "Sr", "Sr"], "cell": [[5.814, 0.0, 0.0], [0.0, 5.814, 0.0], [0.0, 0.0, 8.218303]], "positions": [[1.30815, 1.59885, -0.205443], [4.21515, 1.30815, 0.205443], [1.59885, 4.50585, -0.205443], [4.50585, 4.21515, 0.205443], [0.290721, 0.0, 2.054576], [2.616279, 2.907, 2.054576], [1.30815, 1.59885, 4.314594], [4.21515, 1.30815, 3.903709], [1.59885, 4.50585, 4.314594], [4.50585, 4.21515, 3.903709], [-0.290721, 0.0, 6.163727], [3.197721, 2.907, 6.163727], [0.0, 0.0, 0.0], [2.907, 2.907, 0.0], [0.0, 0.0, 4.109152], [2.907, 2.907, 4.109152], [2.907, 0.0, 2.054576], [0.0, 2.907, 2.054576], [2.907, 0.0, 6.163727], [0.0, 2.907, 6.163727]]}, "structure_after_relaxing_A": {"symbols": ["O", "O", "O", "O", "O", "O", "O", "O", "O", "O", "O", "O", "Zr", "Zr", "Zr", "Zr", "Sr", "Sr", "Sr", "Sr"], "cell": [[5.814, 0.0, 0.0], [0.0, 5.814, 0.0], [0.0, 0.0, 8.209689]], "positions": [[1.250692, 1.657381, 7.886805], [4.157692, 1.249619, 0.322883], [1.656308, 4.564381, 7.886805], [4.563308, 4.156619, 0.322883], [0.433786, 0.104568, 2.052422], [2.473214, 3.011568, 2.052422], [1.250692, 1.657381, 4.427728], [4.157692, 1.249619, 3.781961], [1.656308, 4.564381, 4.427728], [4.563308, 4.156619, 3.781961], [5.380214, -0.104568, 6.157267], [3.340786, 2.802432, 6.157267], [0.0, 0.0, 0.0], [2.907, 2.907, 0.0], [0.0, 0.0, 4.104844], [2.907, 2.907, 4.104844], [2.942859, -0.168565, 2.052422], [-0.035859, 2.738435, 2.052422], [2.871141, 0.168565, 6.157267], [0.035859, 3.075565, 6.157267]]}}], "superlattice": {"thicknesses_A": {"Ba₀.₅Pb₀.₅ZrO₃": 23.3, "SrZrO₃": 26.7}, "atoms_held": [1, 3, 6, 8, 11, 14, 17, 20, 23, 26, 29, 31, 34, 36, 39, 42, 45, 48, 51, 53, 56, 59, 63, 66, 70, 73, 76, 79, 82, 85, 89, 92, 95, 98, 102, 105, 108, 111, 115, 118], "structure_before_relaxing_A": {"symbols": ["O", "O", "O", "O", "O", "O", "O", "O", "O", "O", "O", "O", "O", "O", "O", "O", "O", "O", "O", "O", "O", "O", "O", "O", "O", "O", "O", "O", "O", "O", "O", "O", "O", "Zr", "Zr", "Zr", "Zr", "Zr", "Zr", "Zr", "Zr", "Zr", "Zr", "Zr", "Ba", "Ba", "Ba", "Pb", "Pb", "Pb", "Ba", "Ba", "Pb", "Pb", "Pb", "O", "O", "O", "O", "O", "O", "O", "O", "O", "O", "O", "O", "O", "O", "O", "O", "O", "O", "O", "O", "O", "O", "O", "O", "O", "O", "O", "O", "O", "O", "O", "O", "O", "O", "O", "O", "O", "O", "O", "Zr", "Zr", "Zr", "Zr", "Zr", "Zr", "Zr", "Zr", "Zr", "Zr", "Zr", "Zr", "Zr", "Sr", "Sr", "Sr", "Sr", "Sr", "Sr", "Sr", "Sr", "Sr", "Sr", "Sr", "Sr", "Sr"], "cell": [[5.814, 0.0, 0.0], [0.0, 5.814, 0.0], [0.0, 0.0, 49.966988]], "positions": [[1.267272, 1.639747, 49.728535], [1.267272, 1.639747, 8.229001], [1.267272, 1.639747, 16.696455], [4.163736, 1.256726, 8.467671], [4.163736, 1.256726, 16.935125], [1.650264, 4.557274, 49.966771], [1.650264, 4.557274, 8.467237], [1.650264, 4.557274, 16.934691], [4.546728, 4.174253, 8.705907], [4.546728, 4.174253, 17.173361], [0.136676, 0.254341, 2.116863], [0.136676, 0.254341, 10.584317], [0.136676, 0.254341, 19.051771], [2.652338, 2.770613, 2.116863], [2.652338, 2.770613, 10.584317], [2.652338, 2.770613, 19.051771], [1.267272, 1.639747, 4.47218], [1.267272, 1.639747, 12.939634], [1.267272, 1.639747, 21.407088], [4.163736, 1.256726, 4.23351], [4.163736, 1.256726, 12.700964], [4.163736, 1.256726, 21.168418], [1.650264, 4.557274, 4.233944], [1.650264, 4.557274, 12.701398], [1.650264, 4.557274, 21.168852], [4.546728, 4.174253, 3.995274], [4.546728, 4.174253, 12.462728], [4.546728, 4.174253, 20.930182], [5.677324, 5.559659, 6.35059], [5.677324, 5.559659, 14.818044], [3.161662, 3.043387, 6.35059], [3.161662, 3.043387, 14.818044], [3.161662, 3.043387, 23.285498], [0.0, 0.0, 0.0], [0.0, 0.0, 8.467454], [0.0, 0.0, 16.934908], [2.907, 2.907, 8.467454], [2.907, 2.907, 16.934908], [0.0, 0.0, 4.233727], [0.0, 0.0, 12.701181], [0.0, 0.0, 21.168635], [2.907, 2.907, 4.233727], [2.907, 2.907, 12.701181], [2.907, 2.907, 21.168635], [2.961697, 5.759242, 2.116863], [2.961697, 5.759242, 10.584317], [2.961697, 5.759242, 19.051771], [0.136347, 2.770457, 2.116863], [0.136347, 2.770457, 10.584317], [0.136347, 2.770457, 19.051771], [2.852303, 0.054758, 6.35059], [2.852303, 0.054758, 14.818044], [5.677653, 3.043543, 6.35059], [5.677653, 3.043543, 14.818044], [5.677653, 3.043543, 23.285498], [1.250692, 1.657381, 25.015037], [1.250692, 1.657381, 33.224726], [1.250692, 1.657381, 41.434415], [4.157692, 1.249619, 25.660804], [4.157692, 1.249619, 33.870493], [4.157692, 1.249619, 42.080182], [4.157692, 1.249619, 0.322883], [1.656308, 4.564381, 25.015037], [1.656308, 4.564381, 33.224726], [1.656308, 4.564381, 41.434415], [4.563308, 4.156619, 25.660804], [4.563308, 4.156619, 33.870493], [4.563308, 4.156619, 42.080182], [4.563308, 4.156619, 0.322883], [0.433786, 0.104568, 27.390343], [0.433786, 0.104568, 35.600032], [0.433786, 0.104568, 43.809721], [2.473214, 3.011568, 27.390343], [2.473214, 3.011568, 35.600032], [2.473214, 3.011568, 43.809721], [1.250692, 1.657381, 29.765649], [1.250692, 1.657381, 37.975338], [1.250692, 1.657381, 46.185027], [4.157692, 1.249619, 29.119882], [4.157692, 1.249619, 37.329571], [4.157692, 1.249619, 45.53926], [1.656308, 4.564381, 29.765649], [1.656308, 4.564381, 37.975338], [1.656308, 4.564381, 46.185027], [4.563308, 4.156619, 29.119882], [4.563308, 4.156619, 37.329571], [4.563308, 4.156619, 45.53926], [5.380214, 5.709432, 23.285499], [5.380214, 5.709432, 31.495188], [5.380214, 5.709432, 39.704877], [5.380214, 5.709432, 47.914566], [3.340786, 2.802432, 31.495188], [3.340786, 2.802432, 39.704877], [3.340786, 2.802432, 47.914566], [0.0, 0.0, 25.337921], [0.0, 0.0, 33.54761], [0.0, 0.0, 41.757299], [2.907, 2.907, 25.337921], [2.907, 2.907, 33.54761], [2.907, 2.907, 41.757299], [2.907, 2.907, 0.0], [0.0, 0.0, 29.442765], [0.0, 0.0, 37.652454], [0.0, 0.0, 45.862143], [2.907, 2.907, 29.442765], [2.907, 2.907, 37.652454], [2.907, 2.907, 45.862143], [2.942859, 5.645435, 27.390343], [2.942859, 5.645435, 35.600032], [2.942859, 5.645435, 43.809721], [5.778141, 2.738435, 27.390343], [5.778141, 2.738435, 35.600032], [5.778141, 2.738435, 43.809721], [2.871141, 0.168565, 23.285499], [2.871141, 0.168565, 31.495188], [2.871141, 0.168565, 39.704877], [2.871141, 0.168565, 47.914566], [0.035859, 3.075565, 31.495188], [0.035859, 3.075565, 39.704877], [0.035859, 3.075565, 47.914566]]}, "structure_after_relaxing_A": {"symbols": ["O", "O", "O", "O", "O", "O", "O", "O", "O", "O", "O", "O", "O", "O", "O", "O", "O", "O", "O", "O", "O", "O", "O", "O", "O", "O", "O", "O", "O", "O", "O", "O", "O", "Zr", "Zr", "Zr", "Zr", "Zr", "Zr", "Zr", "Zr", "Zr", "Zr", "Zr", "Ba", "Ba", "Ba", "Pb", "Pb", "Pb", "Ba", "Ba", "Pb", "Pb", "Pb", "O", "O", "O", "O", "O", "O", "O", "O", "O", "O", "O", "O", "O", "O", "O", "O", "O", "O", "O", "O", "O", "O", "O", "O", "O", "O", "O", "O", "O", "O", "O", "O", "O", "O", "O", "O", "O", "O", "O", "Zr", "Zr", "Zr", "Zr", "Zr", "Zr", "Zr", "Zr", "Zr", "Zr", "Zr", "Zr", "Zr", "Sr", "Sr", "Sr", "Sr", "Sr", "Sr", "Sr", "Sr", "Sr", "Sr", "Sr", "Sr", "Sr"], "cell": [[5.814, 0.0, 0.0], [0.0, 5.814, 0.0], [0.0, 0.0, 49.966988]], "positions": [[1.301472, 1.604672, 49.654106], [1.267272, 1.639747, 8.229001], [1.257844, 1.643301, 16.704339], [4.163736, 1.256726, 8.467671], [4.169171, 1.265279, 16.974647], [1.648726, 4.540764, 49.704944], [1.650264, 4.557274, 8.467237], [1.651515, 4.562322, 16.895242], [4.546728, 4.174253, 8.705907], [4.534785, 4.180808, 17.166678], [0.183934, -0.135735, 2.116847], [0.136676, 0.254341, 10.584317], [0.194902, 0.220687, 19.058099], [2.721498, 2.885407, 2.114603], [2.652338, 2.770613, 10.584317], [2.586986, 2.825994, 19.055486], [1.357422, 1.532362, 4.465813], [1.267272, 1.639747, 12.939634], [1.263381, 1.659723, 21.410192], [4.187196, 1.260485, 4.176862], [4.163736, 1.256726, 12.700964], [4.164941, 1.268298, 21.053818], [1.605128, 4.494341, 4.318056], [1.650264, 4.557274, 12.701398], [1.700686, 4.617209, 21.371288], [4.542417, 4.161063, 4.017717], [4.546728, 4.174253, 12.462728], [4.537113, 4.201275, 20.884406], [5.643726, 5.552131, 6.350854], [5.677324, 5.559659, 14.818044], [3.196362, 3.031535, 6.352835], [3.161662, 3.043387, 14.818044], [3.216878, 2.841399, 23.253977], [-0.010783, 0.056845, -0.020332], [0.0, 0.0, 8.467454], [0.000796, -0.017566, 16.936647], [2.907, 2.907, 8.467454], [2.897683, 2.909074, 16.939146], [-0.003658, 0.043243, 4.239649], [0.0, 0.0, 12.701181], [-0.000473, -0.04588, 21.18245], [2.866509, 2.910326, 4.221028], [2.907, 2.907, 12.701181], [2.942602, 2.916243, 21.180357], [2.909949, 5.80178, 2.12641], [2.961697, 5.759242, 10.584317], [2.957562, 5.751099, 19.058068], [-0.077478, 3.179532, 2.147244], [0.136347, 2.770457, 10.584317], [0.123389, 2.695642, 19.03095], [2.851394, 0.057928, 6.353453], [2.852303, 0.054758, 14.818044], [5.644797, 3.09346, 6.352482], [5.677653, 3.043543, 14.818044], [5.837824, 2.706774, 23.231153], [1.240979, 1.689239, 25.056736], [1.250692, 1.657381, 33.224726], [1.250908, 1.657857, 41.429783], [4.173274, 1.272086, 25.621579], [4.157692, 1.249619, 33.870493], [4.157636, 1.249444, 42.079055], [4.13425, 1.212543, 0.117516], [1.739697, 4.650612, 25.088681], [1.656308, 4.564381, 33.224726], [1.656287, 4.565104, 41.437692], [4.559222, 4.184839, 25.674977], [4.563308, 4.156619, 33.870493], [4.563943, 4.15761, 42.080941], [4.601022, 4.11821, 0.253775], [0.423723, 0.123645, 27.382213], [0.433786, 0.104568, 35.600032], [0.431843, 0.116683, 43.807982], [2.481596, 2.998111, 27.385503], [2.473214, 3.011568, 35.600032], [2.474855, 3.003039, 43.806936], [1.252702, 1.657168, 29.761986], [1.250692, 1.657381, 37.975338], [1.240533, 1.668273, 46.192181], [4.159576, 1.248865, 29.12279], [4.157692, 1.249619, 37.329571], [4.150109, 1.243166, 45.568811], [1.660263, 4.567054, 29.756625], [1.656308, 4.564381, 37.975338], [1.668233, 4.57989, 46.153948], [4.570483, 4.152865, 29.114332], [4.563308, 4.156619, 37.329571], [4.567745, 4.155814, 45.53203], [5.47676, 5.939943, 23.255785], [5.382435, 5.708921, 31.492762], [5.380214, 5.709432, 39.704877], [5.419721, 5.666822, 47.914365], [3.339896, 2.804845, 31.493625], [3.340786, 2.802432, 39.704877], [3.311004, 2.863619, 47.910207], [0.020803, -0.054833, 25.340356], [0.0, 0.0, 33.54761], [-0.000123, 0.001785, 41.754449], [2.912224, 2.913223, 25.336771], [2.907, 2.907, 33.54761], [2.907749, 2.906715, 41.756435], [2.912105, 2.921675, -0.003402], [-0.000268, -0.002347, 29.441668], [0.0, 0.0, 37.652454], [0.007692, -0.002079, 45.854175], [2.91007, 2.908802, 29.438648], [2.907, 2.907, 37.652454], [2.902376, 2.909602, 45.860538], [2.944353, 5.657976, 27.371039], [2.942859, 5.645435, 35.600032], [2.944459, 5.644844, 43.813645], [5.780781, 2.714569, 27.380259], [5.778141, 2.738435, 35.600032], [5.779771, 2.740492, 43.809618], [2.905428, 0.127532, 23.239708], [2.870805, 0.169703, 31.490397], [2.871141, 0.168565, 39.704877], [2.886685, 0.159691, 47.915227], [0.036505, 3.072995, 31.490746], [0.035859, 3.075565, 39.704877], [0.024243, 3.079957, 47.938392]]}}, "run_times": ["r²SCAN relaxation of a strained layer in the DFT code, 4 runs (20 atoms): 43 to 90 s each on 16 vCPUs (Intel Xeon).", "r²SCAN bands and permittivity of a strained layer in the DFT code, 2 runs (20 atoms): 123 to 129 s each on 16 vCPUs (Intel Xeon).", "r²SCAN, HSE06, dielectric-dependent hybrid and spin–orbit levels of a strained layer in the DFT code, 2 runs (20 atoms): 127 to 543 s each on 16 vCPUs (AMD EPYC, Intel Xeon).", "r²SCAN relaxation of the superlattice (120 atoms): 208 s on 16 vCPUs (AMD EPYC)."]}